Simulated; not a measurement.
{"formula": "Sc4C2TeSe", "space_group": "P-6m2", "property": "plasma frequency and Fermi velocity", "method": {"name": "r²SCAN", "program": "The DFT code and BoltzTraP2 26.3.1", "known_error": "In our tests on 28 metals, its plasma frequencies missed the measured ones by 13% in the median and were mostly too high, most of all in the magnets Fe and FeSn, at 1.7 and 2.6 times the measured."}, "notes": ["BoltzTraP2 interpolated the bands from 350 irreducible k-points. The sums over the Fermi surface are at 300 K, without spin–orbit coupling. The plasma frequency is Drude's, unscreened. All electrons are taken to have one mean free path λ, which isn't calculated. Correlations that make electrons heavier are left out."], "values": {"plasma_frequency_eV": 2.67, "rms_fermi_velocity_1e5_m_per_s": 4.99, "resistivity_times_mean_free_path_1e-16_ohm_m2": 37.6, "lowest_plasma_frequency_eV": 0.46, "highest_plasma_frequency_eV": 3.26, "resistivity_times_mean_free_path_along_best_axis_1e-16_ohm_m2": 25.7, "resistivity_times_mean_free_path_along_worst_axis_1e-16_ohm_m2": 518}, "structure": {"cell": {"a": 3.535, "c": 12.774}, "sites": [["Sc", "2g", 0, 0, 0.3555], ["Sc", "2h", "1/3", "2/3", 0.1689], ["C", "2i", "2/3", "1/3", 0.2594], ["Te", "1a", 0, 0, 0], ["Se", "1d", "1/3", "2/3", 0.5]], "relaxed_in": "r²SCAN", "starting_structure": "a calculated one from the Open Quantum Materials Database"}, "ground_state": {"method": "r²SCAN", "program": "dft", "energy_above_hull_meV_per_atom": 0, "magnetic_order": "none"}, "notes_on_the_results": {"notes": ["The plasma frequency is 3.26 eV in the ab plane and 0.46 along c, with a root mean square of 2.67. On their own k-mesh, these sums have 0.19 states per eV and atom at the Fermi level.", "The resistivity times λ is 25.7 × 10⁻¹⁶ Ω m² in the ab plane and 518 along c, with a harmonic mean of 37.6."]}, "run_times": {"this_property": ["r²SCAN single point with band energies, 2 runs (8 atoms, 363 k-points): 17 s (bands at 63 k-points) and 27 s (bands at 160 k-points) on 4 vCPUs (AMD EPYC).", "r²SCAN single point with band energies, 3 runs (8 atoms, 363 k-points): from 11 s (bands at 350 k-points) to 12 s (bands at 320 k-points) on 16 vCPUs (AMD EPYC), summing to 35 s.", "BoltzTraP2, band interpolation and Boltzmann transport, 3 runs (8 atoms, 4 bands): from 5 s (63 irreducible k-points) to 7 s (350 irreducible k-points) on 4 vCPUs, summing to 17 s.", "Together these used 13 vCPU-minutes."]}}